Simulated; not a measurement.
{"formula": "Sc5HfAu6", "space_group": "Immm", "property": "plasma frequency and Fermi velocity", "method": {"name": "r²SCAN", "program": "The DFT code and BoltzTraP2 26.3.1", "known_error": "In our tests on 28 metals, its plasma frequencies missed the measured ones by 13% in the median and were mostly too high, most of all in the magnets Fe and FeSn, at 1.7 and 2.6 times the measured."}, "notes": ["The sums over the Fermi surface are at 300 K, without spin–orbit coupling. The plasma frequency is Drude's, unscreened. All electrons are taken to have one mean free path λ, which isn't calculated. Correlations that make electrons heavier are left out."], "caution": "Some of these results are doubtful; see the notes after them.", "values": {"plasma_frequency_eV": 4.14, "rms_fermi_velocity_1e5_m_per_s": 4.53, "resistivity_times_mean_free_path_1e-16_ohm_m2": 14.1, "lowest_plasma_frequency_eV": 3.42, "highest_plasma_frequency_eV": 4.55, "resistivity_times_mean_free_path_along_best_axis_1e-16_ohm_m2": 12.6, "resistivity_times_mean_free_path_along_worst_axis_1e-16_ohm_m2": 17.8}, "structure": {"cell": {"a": 4.782, "b": 6.852, "c": 14.255}, "sites": [["Sc", "2a", 0, 0, 0], ["Sc", "4i", 0, 0, 0.3256], ["Sc", "4j", 0.5, 0, 0.1609], ["Hf", "2d", 0.5, 0, 0.5], ["Au", "4h", 0, 0.2282, 0.5], ["Au", "8l", 0, 0.2659, 0.1654]], "relaxed_in": "r²SCAN", "starting_structure": "a calculated one from the Alexandria database"}, "ground_state": {"method": "r²SCAN", "program": "dft", "energy_above_hull_meV_per_atom": 29, "magnetic_order": "none"}, "notes_on_the_results": {"notes": ["The plasma frequency is 4.55 eV along c, 4.37 along a and 3.42 along b, with a root mean square of 4.14. On their own k-mesh, these sums have 0.62 states per eV and atom at the Fermi level.", "The resistivity times λ is 12.6 × 10⁻¹⁶ Ω m² along c, 13.0 along a and 17.8 along b, with a harmonic mean of 14.1.", "A check of the slopes at some points suggests that the interpolation makes the plasma frequency about 3% too low."]}, "run_times": {"this_property": ["r²SCAN single point with band energies, 21 runs (12 atoms, 192 k-points): from 11 s (bands at 65 k-points) to 51 s (bands at 980 k-points) on 16 vCPUs, summing to 13 min.", "BoltzTraP2, band interpolation and Boltzmann transport, 5 runs (12 atoms, 9 bands): from 3 s (65 irreducible k-points) to 54 s (2,800 irreducible k-points) on 4 vCPUs (AMD EPYC), summing to 78 s.", "BoltzTraP2, band interpolation and Boltzmann transport (12 atoms, 9 bands, 8,410 irreducible k-points): 4.0 min on 32 vCPUs (AMD EPYC).", "Together these used 5.7 vCPU-hours."]}}